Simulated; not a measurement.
{"formula": "K3CePu2S6", "space_group": "C2/m", "property": "electric field gradients and quadrupole couplings", "method": {"name": "r²SCAN+rVV10", "program": "dft", "known_error": "In our tests on 74 crystals, none a known magnet or with a U, 83 quadrupole couplings lay typically 10% from the measured ones, but small ones can be far off, and in four salts with nearly degenerate d orbitals Fe's Mössbauer splittings were mostly 1.6 to 3 times too large."}, "notes": ["The gradients are for atoms at rest. Vzz is the tensor's principal value of largest size. A coupling is the size of eQVzz/h, for the isotope's tabulated quadrupole moment Q (Stone, IAEA, INDC(NDS)-0833, 2021). A site's number counts its element's sites in the structure's order.", "Spin–orbit coupling is left out, which can move the gradients at and beside Ce and Pu. In our tests it moved some heavy elements' by next to nothing, and Bi's in Bi₂Se₃ by over half.", "The gradients are those of the magnetic state, whose order, uneven filling of the orbitals or slight distortion can give a site a gradient or an asymmetry that the structure's symmetry forbids. Where it makes a site's atoms differ, the largest is given. An NQR line leaves out the hyperfine field of that order, which would split it.", "The remaining notes are on the crystal's structure and ground state.", "r²SCAN leaves the 4f electron of trivalent Ce at the Fermi level, which can make an insulator a metal. A partly filled 4f shell has several states in r²SCAN, and a calculation can end in one that is up to 0.1 eV per atom above the lowest.", "A partly filled 5f shell has several states in r²SCAN, and a calculation can end in one that is up to 0.1 eV per atom above the lowest, with another gap and another ranking of the magnetic orders.", "r²SCAN puts the filled 5f levels of plutonium too high and the empty ones too low, so the real gap may be much wider than r²SCAN's.", "r²SCAN+rVV10 can choose the wrong magnetic order, or give one to a crystal that really has none."], "caution": "The crystal's structure or ground state is in some doubt; see the notes after the results.", "values": {"sites": {"K1": {"Vzz_1e21_V_per_m2": -1.48, "asymmetry": 0.07, "Vzz_axis": "at 40° to its shortest bond (to S)", "isotope": "39K", "quadrupole_coupling_size_MHz": 2.15, "highest_NQR_line_MHz": 1.08}, "K2": {"Vzz_1e21_V_per_m2": -1.4, "asymmetry": 0.07, "Vzz_axis": "at 47° to its shortest bond (to S)", "isotope": "39K", "quadrupole_coupling_size_MHz": 2.04, "highest_NQR_line_MHz": 1.02}, "Ce": {"Vzz_1e21_V_per_m2": null}, "Pu": {"Vzz_1e21_V_per_m2": null}, "S1": {"Vzz_1e21_V_per_m2": 0.76, "asymmetry": 0.17, "isotope": "33S", "quadrupole_coupling_size_MHz": 1.27, "highest_NQR_line_MHz": 0.638}, "S2": {"Vzz_1e21_V_per_m2": -0.78, "asymmetry": 0.51, "isotope": "33S", "quadrupole_coupling_size_MHz": 1.3, "highest_NQR_line_MHz": 0.679}}}, "structure": {"cell": {"a": 7.187, "b": 12.55, "c": 7.625, "beta": 108.45}, "sites": [["K", "2a", 0, 0, 0], ["K", "4g", 0, 0.3338, 0], ["Ce", "2d", 0, 0.5, 0.5], ["Pu", "4h", 0, 0.1667, 0.5], ["S", "4i", 0.2306, 0, 0.7077], ["S", "8j", 0.2379, 0.3313, 0.7075]], "relaxed_in": "r²SCAN+rVV10", "starting_structure": "a calculated one from the Alexandria database"}, "ground_state": {"method": "r²SCAN+rVV10", "program": "dft", "energy_above_hull_meV_per_atom": 0, "magnetic_order": "ferromagnetic", "kind_of_order_is_decided_in_this_method": false}, "notes_on_the_results": {"notes": ["In 10²¹ V/m², Vzz comes out as +5.55 (asymmetry 0.12) at Ce and +15.7 (asymmetry 0.05) at Pu. That isn't given as a value, since the f shell may be partly filled, and this calculation can't be relied on for which of its orbitals are filled.", "The remaining notes are on the crystal's structure and ground state.", "The ground state's moments on plutonium are the spins alone, without the orbital moments that spin–orbit coupling brings. The real moments on plutonium, and their order, may be quite different, or they may vanish.", "The magnetic order is undecided, since the lowest states are too close to rank with confidence.", "The gap depends on the order: in r²SCAN+rVV10 and on the same k-points, another state, with opposed spins and no net moment, has a gap that is 0.12 eV wider."]}, "run_times": {"this_property": ["r²SCAN+rVV10 single point with electric field gradients (12 atoms, 192 k-points, spin-polarised): 68 s on 16 vCPUs (AMD EPYC)."]}}